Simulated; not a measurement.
{"formula": "ScFeCo4", "space_group": "F-43m", "property": "relaxed structure and formation energy", "method": {"name": "r²SCAN", "program": "dft", "known_error": "On magnetic metals in our tests, it missed measured formation enthalpies by 0.08 eV per atom and volumes by 2% on average. Its competing phases and elements may have used any of our builds. Put on one zero, their energies agreed within 0.13 meV per atom in nine of ten, but about one magnetic run in fifty ended in another state."}, "notes": ["A learned potential took the relaxation's first steps, and DFT finished it. No distortion of lower symmetry was looked for, except any that an order of spins or orbitals brings, so the crystal may be unstable against one.", "The hull is built from a list of measured and predicted phases of these elements, in the same method. Most of those were relaxed by a learned potential and then loosely by DFT, which in a few left the potential's cell as it was.", "In our tests the cohesive energies of 22 transition metals missed by 0.4 eV per atom on average, and a compound carries its elements' errors in proportion.", "The states at the Fermi level are averaged over about 0.1 eV.", "The formation energy is relative to hcp Sc (ferromagnetic in r²SCAN, unlike the real metal; the moments lower that metal by about 40 meV per Sc atom), ferromagnetic bcc Fe and ferromagnetic fcc Co (lower in r²SCAN than its usual form).", "Our list of phases has no other structure of this formula, so none was compared.", "r²SCAN puts the magnetic metals Cr, Fe and Co too low in energy beside many of their compounds, so one that has been made can seem unstable, most of all where that element is among its competing phases. In our tests, the formation energies of CoSb, Co₂P, Zr₂Co, HfCo₂, FeGe, FeSi and Cr₃Si lay about 0.1 to 0.2 eV per atom above measured ones, but those of Pt's alloys with Cr or Fe (CrPt₃, FePt, FePt₃ and Fe₃Pt) lay about as far below.", "r²SCAN can give a metal moments that are too large, or that the real one lacks, and can choose the wrong order."], "values": {"formation_energy_eV_per_atom": -0.142, "energy_above_hull_meV_per_atom": 69, "cohesive_energy_eV_per_atom": 4.74, "band_gap_eV": 0.0, "states_at_fermi_level_per_eV_per_atom": 0.93, "unenhanced_sommerfeld_coefficient_mJ_per_K2_per_mol_of_atoms": 2.19, "density_g_per_cm3": 7.37, "volume_Å3_per_atom": 12.64, "magnetic_order": "ferromagnetic", "kind_of_order_is_decided_in_this_method": true, "net_moment_μB_per_formula_unit": 8.89, "dimensions_of_bonding": 3, "is_polar": false, "nearest_neighbours_Å": {"Co–Co": 2.37, "Fe–Co": 2.78, "Sc–Co": 2.79}, "neighbours": {"Sc": "12 Co at 2.79 Å and 4 Fe at 2.91 Å", "Fe": "12 Co at 2.78 Å and 4 Sc at 2.91 Å", "Co": "6 Co (3 at 2.37 and 3 at 2.38 Å), 3 Fe at 2.78 Å and 3 Sc at 2.79 Å [icosahedron]"}, "lowest_mixture_of_other_formulas": [{"formula": "ScCo2", "space_group": "Fd-3m", "share_of_atoms": 0.5, "formation_energy_eV_per_atom": -0.275, "structure_is_from": "the Materials Project"}, {"formula": "Fe3Co4", "space_group": "I4/mmm", "share_of_atoms": 0.389, "formation_energy_eV_per_atom": -0.189, "structure_is_from": "Alexandria"}, {"formula": "Co", "share_of_atoms": 0.111}], "energy_above_that_mixture_meV_per_atom": 69}, "structure": {"cell": {"a": 6.719}, "sites": [["Sc", "4a", 0, 0, 0], ["Fe", "4c", 0.25, 0.25, 0.25], ["Co", "16e", 0.6246, 0.6246, 0.6246]], "relaxed_in": "r²SCAN", "before_relaxation": {"source": "a calculated one from the Alexandria database", "space_group": "F-43m", "cell": {"a": 6.74}, "sites": [["Sc", "4a", 0, 0, 0], ["Fe", "4c", 0.25, 0.25, 0.25], ["Co", "16e", 0.6246, 0.6246, 0.6246]]}}, "run_times": {"relaxation_and_ground_state": ["The learned potential PET-OMat, first guess at the structure, which DFT may not use (6 atoms): 8 s on 4 vCPUs (AMD EPYC).", "r²SCAN single point, 2 runs (6 atoms, spin-polarised): 11 s (5×5×5 k-mesh) and 15 s (8×8×8 k-mesh, light settings) on 4 vCPUs (AMD EPYC).", "r²SCAN relaxation (6 atoms, 8×8×8 k-mesh, spin-polarised, 5 steps): 14 s on 4 vCPUs (AMD EPYC).", "r²SCAN relaxation, 6 runs (12 atoms, 256 k-points, spin-polarised): from 11 s (2 steps) to 27 s (7 steps) on 16 vCPUs (AMD EPYC), summing to 2.0 min.", "r²SCAN single point, 11 runs: from 6 s (6 atoms, 8×8×8 k-mesh, light settings) to 34 s (12 atoms, 256 k-points, spin-polarised, light settings) on 4 vCPUs (AMD EPYC), summing to 3.5 min.", "r²SCAN single point, 3 runs (12 atoms, spin-polarised): from 15 s (578 k-points) to 29 s (256 k-points, light settings) on 16 vCPUs (AMD EPYC), summing to 63 s.", "r²SCAN single point with band energies (6 atoms, 11×11×11 k-mesh, bands at 108 k-points, spin-polarised): 28 s on 4 vCPUs (AMD EPYC).", "Together these used 68 vCPU-minutes."]}}